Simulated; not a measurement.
{"formula": "InSn2Sb", "space_group": "I-42d", "property": "band gap", "method": {"name": "HSE06, without phonons or spin–orbit coupling, but for the values that name the coupling", "program": "dft", "known_error": "In our tests HSE06 closed several narrow gaps, of up to 0.3 eV, and an optical one of 0.75 eV. A zero can also be false where the real crystal has a lower symmetry."}, "caution": "The crystal's structure or ground state is in some doubt; see the notes after the results.", "structure": {"cell": {"a": 6.555, "c": 13.112}, "sites": [["In", "4a", 0, 0, 0], ["Sn", "8d", 0.2428, 0.25, 0.125], ["Sb", "4b", 0, 0, 0.5]], "relaxed_in": "r²SCAN+rVV10", "starting_structure": "a calculated one from the Alexandria database"}, "values": {"band_gap_eV": 0.0, "band_gap_with_spin_orbit_eV": 0.0}, "ground_state": {"method": "r²SCAN+rVV10", "program": "dft", "energy_above_hull_meV_per_atom": 114, "band_gap_eV": 0.0, "band_gap_with_spin_orbit_eV": 0.0, "magnetic_order": "none"}, "notes_on_the_results": {"notes": ["The bands touch, cross or nearly do, so any gap is under 0.05 eV.", "The band edges aren't followed once the gap has closed, so how far the bands overlap or have crossed is unknown.", "When HSE06 is made self-consistent with spin–orbit coupling, any gap is still under 0.05 eV.", "The remaining notes are on the crystal's structure and ground state.", "The ground state's bands, in r²SCAN+rVV10, touch or overlap only slightly, and that functional can close a real gap."]}, "run_times": {"this_property": ["HSE06 single point with band energies (8 atoms, 75 k-points, bands at 3 k-points): 72 s on 16 vCPUs (AMD EPYC).", "HSE06+SOC single point with band energies (8 atoms, 75 k-points, bands at 2 k-points): 6.2 min on 32 vCPUs (AMD EPYC).", "Together these used 3.6 vCPU-hours."]}}